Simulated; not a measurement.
{"material": "amorphous Ge₁O₁.₇₁N₀.₁₉ on GaN", "family": "amorphous insulators on GaN and silicon carbide", "design": {"channel": "GaN", "host": "Ge", "guest": null, "share": 0.5, "nitrogen": 0.1}, "what": "one periodic stack of amorphous Ge₁O₁.₇₁N₀.₁₉ and GaN(0001), with two interfaces", "formula": "Ga120Ge42H18N128O81", "method": "Quenched from the melt with the learned potential PET-MAD, and partly relaxed in r²SCAN with the channel's inner planes held. The barriers use this stack's line-up, HSE06 edges for the channel, and dielectric-dependent PBE0 edges for the vibrating glass. The channel is two mirrored halves, whose backs are capped with hydrogen and face each other across a gap.", "check_against_measurements": {"summary": "Barriers for holes were compared with 18 photoemission values from three groups, mostly of simple oxides on GaN. A change of insulator within one group's values was 0.63 eV off, against 1.03 eV for predicting no change, but among the metal oxides alone it was hardly better than predicting no change. Barriers for electrons failed the same check (1.6 eV off, no better than no change), and oxynitrides, the interface's own dipole and the other properties are unchecked.", "properties": {"barrier for holes": {"bar": "missed, with an error in a change of 0.63 eV, where 0.5 was allowed and predicting no change gives 1.03", "least_change_taken_as_resolved": "0.65 eV"}}, "failed": {"barrier for electrons": "an error in a change of 1.63 eV, against a bar of 0.50 and 1.60 for predicting no change"}}, "known_limit": "Against 12 measured cases on GaN and SiC, ten of this method's conduction edges were within about 0.8 eV, as often high as low. MgO's was about 3 eV too low, and that of an oxide of Al and Ti 1.5 eV too high. So a change in the barrier for electrons between insulators was no better than predicting none.", "caveats": ["By our own rule, a cell is partly crystallised if its cations' strongest Bragg peak is over half a perfect crystal's. Glassy ones have 0.15 to 0.4 of it, and some lie between.", "The hybrid's gaps of these glasses can miss those of real films by about 2 eV either way. Silica's is 9.9 eV against a measured 8.9 (Afanas'ev and Stesmans, 2000), and MgO's barriers on GaN are 2.3 eV for holes and 0.1 for electrons, against a measured 1.2 and 2.8 (Supardan and colleagues, 2019)."], "quench_ps": 13.8, "partly_crystallised": false, "strongest_bragg_peak_of_the_cations": 0.17, "barriers_ev": {"electrons": 0.63, "holes": 2.053}, "r2scan_gap_at_one_k_point_ev": 2.336, "largest_force_left_ev_angstrom": 0.044, "structure_from_learned_potential": {"lattice_angstrom": [[9.567, 5.524, 0.0], [-9.567, 5.524, 0.0], [0.0, 0.0, 47.775]], "sites_fractional": [["Ga", 0.0012, 0.502, 0.5879], ["Ga", 0.1704, 0.8364, 0.5856], ["Ga", 0.9994, 0.0002, 0.5863], ["Ga", 0.1704, 0.333, 0.5887], ["Ga", 0.3331, 0.6669, 0.5867], ["Ga", 0.3342, 0.1652, 0.5863], ["Ga", 0.5028, 0.5046, 0.5868], ["Ga", 0.6683, 0.8328, 0.5873], ["Ga", 0.4995, 0.9989, 0.5857], ["Ga", 0.6697, 0.328, 0.5891], ["Ga", 0.8372, 0.6663, 0.5864], ["Ga", 0.8359, 0.1646, 0.5861], ["N", 0.1678, 0.6689, 0.5735], ["N", 0.3345, 0.0013, 0.5724], ["N", 0.167, 0.1662, 0.5738], ["N", 0.3335, 0.4996, 0.5737], ["N", 0.5034, 0.8331, 0.5736], ["N", 0.5039, 0.3345, 0.5753], ["N", 0.6713, 0.6693, 0.5737], ["N", 0.8327, 0.9967, 0.573], ["N", 0.6689, 0.1646, 0.5734], ["N", 0.8322, 0.4966, 0.5742], ["N", 0.0031, 0.8349, 0.573], ["N", 0.004, 0.3351, 0.5749], ["Ga", 0.1668, 0.6669, 0.5329], ["Ga", 0.3331, 0.0, 0.5322], ["Ga", 0.1667, 0.1668, 0.533], ["Ga", 0.333, 0.4996, 0.5332], ["Ga", 0.5008, 0.8333, 0.5329], ["Ga", 0.5013, 0.3336, 0.5337], ["Ga", 0.6674, 0.6673, 0.5329], ["Ga", 0.8328, 0.9991, 0.5326], ["Ga", 0.6671, 0.1669, 0.5329], ["Ga", 0.8332, 0.4991, 0.5334], ["Ga", 0.0003, 0.8336, 0.5326], ["Ga", 0.0013, 0.334, 0.5336], ["N", 0.0, 0.5, 0.5195], ["N", 0.1667, 0.8333, 0.5195], ["N", 0.0, 0.0, 0.5195], ["N", 0.1667, 0.3333, 0.5195], ["N", 0.3333, 0.6667, 0.5195], ["N", 0.3333, 0.1667, 0.5195], ["N", 0.5, 0.5, 0.5195], ["N", 0.6667, 0.8333, 0.5195], ["N", 0.5, 0.0, 0.5195], ["N", 0.6667, 0.3333, 0.5195], ["N", 0.8333, 0.6667, 0.5195], ["N", 0.8333, 0.1667, 0.5195], ["Ga", 0.0, 0.5, 0.4786], ["Ga", 0.1667, 0.8333, 0.4786], ["Ga", 0.0, 0.0, 0.4786], ["Ga", 0.1667, 0.3333, 0.4786], ["Ga", 0.3333, 0.6667, 0.4786], ["Ga", 0.3333, 0.1667, 0.4786], ["Ga", 0.5, 0.5, 0.4786], ["Ga", 0.6667, 0.8333, 0.4786], ["Ga", 0.5, 0.0, 0.4786], ["Ga", 0.6667, 0.3333, 0.4786], ["Ga", 0.8333, 0.6667, 0.4786], ["Ga", 0.8333, 0.1667, 0.4786], ["N", 0.1667, 0.6667, 0.4652], ["N", 0.3333, 1.0, 0.4652], ["N", 0.1667, 0.1667, 0.4652], ["N", 0.3333, 0.5, 0.4652], ["N", 0.5, 0.8333, 0.4652], ["N", 0.5, 0.3333, 0.4652], ["N", 0.6667, 0.6667, 0.4652], ["N", 0.8333, 1.0, 0.4652], ["N", 0.6667, 0.1667, 0.4652], ["N", 0.8333, 0.5, 0.4652], ["N", 0.0, 0.8333, 0.4652], ["N", 1.0, 0.3333, 0.4652], ["Ga", 0.1667, 0.6667, 0.4242], ["Ga", 0.3333, 1.0, 0.4242], ["Ga", 0.1667, 0.1667, 0.4242], ["Ga", 0.3333, 0.5, 0.4242], ["Ga", 0.5, 0.8333, 0.4242], ["Ga", 0.5, 0.3333, 0.4242], ["Ga", 0.6667, 0.6667, 0.4242], ["Ga", 0.8333, 1.0, 0.4242], ["Ga", 0.6667, 0.1667, 0.4242], ["Ga", 0.8333, 0.5, 0.4242], ["Ga", 0.0, 0.8333, 0.4242], ["Ga", 1.0, 0.3333, 0.4242], ["N", 0.0, 0.5, 0.4108], ["N", 0.1667, 0.8333, 0.4108], ["N", 0.0, 0.0, 0.4108], ["N", 0.1667, 0.3333, 0.4108], ["N", 0.3333, 0.6667, 0.4108], ["N", 0.3333, 0.1667, 0.4108], ["N", 0.5, 0.5, 0.4108], ["N", 0.6667, 0.8333, 0.4108], ["N", 0.5, 0.0, 0.4108], ["N", 0.6667, 0.3333, 0.4108], ["N", 0.8333, 0.6667, 0.4108], ["N", 0.8333, 0.1667, 0.4108], ["Ga", 0.0, 0.5, 0.3698], ["Ga", 0.1667, 0.8333, 0.3698], ["Ga", 0.0, 0.0, 0.3698], ["Ga", 0.1667, 0.3333, 0.3698], ["Ga", 0.3333, 0.6667, 0.3698], ["Ga", 0.3333, 0.1667, 0.3698], ["Ga", 0.5, 0.5, 0.3698], ["Ga", 0.6667, 0.8333, 0.3698], ["Ga", 0.5, 0.0, 0.3698], ["Ga", 0.6667, 0.3333, 0.3698], ["Ga", 0.8333, 0.6667, 0.3698], ["Ga", 0.8333, 0.1667, 0.3698], ["N", 0.1667, 0.6667, 0.3564], ["N", 0.3333, 1.0, 0.3564], ["N", 0.1667, 0.1667, 0.3564], ["N", 0.3333, 0.5, 0.3564], ["N", 0.5, 0.8333, 0.3564], ["N", 0.5, 0.3333, 0.3564], ["N", 0.6667, 0.6667, 0.3564], ["N", 0.8333, 1.0, 0.3564], ["N", 0.6667, 0.1667, 0.3564], ["N", 0.8333, 0.5, 0.3564], ["N", 0.0, 0.8333, 0.3564], ["N", 1.0, 0.3333, 0.3564], ["H", 0.3333, 1.0, 0.3351], ["H", 0.1667, 0.1667, 0.3351], ["H", 0.3333, 0.5, 0.3351], ["H", 0.5, 0.8333, 0.3351], ["H", 0.6667, 0.6667, 0.3351], ["H", 0.6667, 0.1667, 0.3351], ["H", 0.8333, 0.5, 0.3351], ["H", 0.0, 0.8333, 0.3351], ["H", 1.0, 0.3333, 0.3351], ["Ga", 0.0027, 0.5035, 0.0006], ["Ga", 0.1655, 0.8371, 0.0005], ["Ga", 0.0045, 0.0038, 0.0002], ["Ga", 0.1651, 0.33, 0.9998], ["Ga", 0.3304, 0.6676, 0.0034], ["Ga", 0.3379, 0.1668, 0.9997], ["Ga", 0.5004, 0.5035, 0.9987], ["Ga", 0.6674, 0.8355, 0.0007], ["Ga", 0.4953, 0.9975, 0.0001], ["Ga", 0.6705, 0.3396, 0.0009], ["Ga", 0.8341, 0.6698, 0.9989], ["Ga", 0.833, 0.1726, 0.9989], ["N", 0.1663, 0.671, 0.0143], ["N", 0.3315, 0.0001, 0.0145], ["N", 0.1707, 0.1676, 0.0134], ["N", 0.3304, 0.4977, 0.0134], ["N", 0.4994, 0.8339, 0.0145], ["N", 0.5014, 0.3382, 0.0128], ["N", 0.6673, 0.6677, 0.0133], ["N", 0.8365, 0.0057, 0.0117], ["N", 0.6648, 0.167, 0.013], ["N", 0.8387, 0.5069, 0.0139], ["N", 0.9984, 0.8366, 0.0139], ["N", 0.0007, 0.3343, 0.0135], ["Ga", 0.1661, 0.6674, 0.0548], ["Ga", 0.333, 0.9999, 0.0545], ["Ga", 0.1677, 0.1667, 0.0541], ["Ga", 0.3332, 0.4988, 0.0542], ["Ga", 0.5003, 0.8341, 0.0548], ["Ga", 0.5001, 0.3342, 0.0538], ["Ga", 0.6669, 0.6664, 0.0539], ["Ga", 0.8342, 0.0013, 0.0536], ["Ga", 0.6664, 0.1665, 0.0539], ["Ga", 0.8344, 0.5017, 0.0543], ["Ga", 0.9995, 0.8335, 0.0543], ["Ga", 0.0002, 0.3334, 0.0541], ["N", 0.0, 0.5, 0.0678], ["N", 0.1667, 0.8333, 0.0678], ["N", 0.0, 0.0, 0.0678], ["N", 0.1667, 0.3333, 0.0678], ["N", 0.3333, 0.6667, 0.0678], ["N", 0.3333, 0.1667, 0.0678], ["N", 0.5, 0.5, 0.0678], ["N", 0.6667, 0.8333, 0.0678], ["N", 0.5, 0.0, 0.0678], ["N", 0.6667, 0.3333, 0.0678], ["N", 0.8333, 0.6667, 0.0678], ["N", 0.8333, 0.1667, 0.0678], ["Ga", 0.0, 0.5, 0.1087], ["Ga", 0.1667, 0.8333, 0.1087], ["Ga", 0.0, 0.0, 0.1087], ["Ga", 0.1667, 0.3333, 0.1087], ["Ga", 0.3333, 0.6667, 0.1087], ["Ga", 0.3333, 0.1667, 0.1087], ["Ga", 0.5, 0.5, 0.1087], ["Ga", 0.6667, 0.8333, 0.1087], ["Ga", 0.5, 0.0, 0.1087], ["Ga", 0.6667, 0.3333, 0.1087], ["Ga", 0.8333, 0.6667, 0.1087], ["Ga", 0.8333, 0.1667, 0.1087], ["N", 0.1667, 0.6667, 0.1221], ["N", 0.3333, 1.0, 0.1221], ["N", 0.1667, 0.1667, 0.1221], ["N", 0.3333, 0.5, 0.1221], ["N", 0.5, 0.8333, 0.1221], ["N", 0.5, 0.3333, 0.1221], ["N", 0.6667, 0.6667, 0.1221], ["N", 0.8333, 1.0, 0.1221], ["N", 0.6667, 0.1667, 0.1221], ["N", 0.8333, 0.5, 0.1221], ["N", 0.0, 0.8333, 0.1221], ["N", 1.0, 0.3333, 0.1221], ["Ga", 0.1667, 0.6667, 0.1631], ["Ga", 0.3333, 1.0, 0.1631], ["Ga", 0.1667, 0.1667, 0.1631], ["Ga", 0.3333, 0.5, 0.1631], ["Ga", 0.5, 0.8333, 0.1631], ["Ga", 0.5, 0.3333, 0.1631], ["Ga", 0.6667, 0.6667, 0.1631], ["Ga", 0.8333, 1.0, 0.1631], ["Ga", 0.6667, 0.1667, 0.1631], ["Ga", 0.8333, 0.5, 0.1631], ["Ga", 0.0, 0.8333, 0.1631], ["Ga", 1.0, 0.3333, 0.1631], ["N", 0.0, 0.5, 0.1765], ["N", 0.1667, 0.8333, 0.1765], ["N", 0.0, 0.0, 0.1765], ["N", 0.1667, 0.3333, 0.1765], ["N", 0.3333, 0.6667, 0.1765], ["N", 0.3333, 0.1667, 0.1765], ["N", 0.5, 0.5, 0.1765], ["N", 0.6667, 0.8333, 0.1765], ["N", 0.5, 0.0, 0.1765], ["N", 0.6667, 0.3333, 0.1765], ["N", 0.8333, 0.6667, 0.1765], ["N", 0.8333, 0.1667, 0.1765], ["Ga", 0.0, 0.5, 0.2175], ["Ga", 0.1667, 0.8333, 0.2175], ["Ga", 0.0, 0.0, 0.2175], ["Ga", 0.1667, 0.3333, 0.2175], ["Ga", 0.3333, 0.6667, 0.2175], ["Ga", 0.3333, 0.1667, 0.2175], ["Ga", 0.5, 0.5, 0.2175], ["Ga", 0.6667, 0.8333, 0.2175], ["Ga", 0.5, 0.0, 0.2175], ["Ga", 0.6667, 0.3333, 0.2175], ["Ga", 0.8333, 0.6667, 0.2175], ["Ga", 0.8333, 0.1667, 0.2175], ["N", 0.1667, 0.6667, 0.2309], ["N", 0.3333, 1.0, 0.2309], ["N", 0.1667, 0.1667, 0.2309], ["N", 0.3333, 0.5, 0.2309], ["N", 0.5, 0.8333, 0.2309], ["N", 0.5, 0.3333, 0.2309], ["N", 0.6667, 0.6667, 0.2309], ["N", 0.8333, 1.0, 0.2309], ["N", 0.6667, 0.1667, 0.2309], ["N", 0.8333, 0.5, 0.2309], ["N", 0.0, 0.8333, 0.2309], ["N", 1.0, 0.3333, 0.2309], ["H", 0.3333, 1.0, 0.2522], ["H", 0.1667, 0.1667, 0.2522], ["H", 0.3333, 0.5, 0.2522], ["H", 0.5, 0.8333, 0.2522], ["H", 0.6667, 0.6667, 0.2522], ["H", 0.6667, 0.1667, 0.2522], ["H", 0.8333, 0.5, 0.2522], ["H", 0.0, 0.8333, 0.2522], ["H", 1.0, 0.3333, 0.2522], ["Ge", 0.1759, 0.1005, 0.8239], ["O", 0.5175, 0.5313, 0.6243], ["Ge", 0.1738, 0.7245, 0.8836], ["O", 0.4576, 0.7167, 0.9167], ["Ge", 0.2197, 0.7042, 0.745], ["O", 0.1281, 0.2807, 0.9618], ["O", 0.0316, 0.9997, 0.9595], ["O", 0.6983, 0.3136, 0.6265], ["O", 0.0749, 0.9148, 0.7202], ["O", 0.1725, 0.5512, 0.6732], ["O", 0.4792, 0.0037, 0.623], ["Ge", 0.4642, 0.2652, 0.6895], ["O", 0.0423, 0.4032, 0.8193], ["Ge", 0.032, 0.0309, 0.6943], ["N", 0.6612, 0.8322, 0.8225], ["O", 0.0323, 0.5412, 0.6247], ["O", 0.0133, 0.8511, 0.674], ["O", 0.7328, 0.7955, 0.9071], ["Ge", 0.001, 0.8292, 0.9465], ["O", 0.0354, 0.501, 0.9628], ["O", 0.871, 0.3464, 0.9163], ["Ge", 0.0029, 0.7361, 0.7028], ["O", 0.7895, 0.4686, 0.8296], ["N", 0.8274, 0.7122, 0.8569], ["Ge", 0.9652, 0.2262, 0.8101], ["N", 0.077, 0.1656, 0.7234], ["Ge", 0.3504, 0.5718, 0.8532], ["O", 0.4632, 0.9807, 0.9629], ["O", 0.1783, 0.9559, 0.8085], ["O", 0.2722, 0.6514, 0.8694], ["O", 0.9799, 0.9775, 0.6253], ["O", 0.3236, 0.9951, 0.9116], ["O", 0.3952, 0.8799, 0.8207], ["O", 0.033, 0.1138, 0.8123], ["O", 0.8358, 0.2126, 0.9605], ["O", 0.9606, 0.7956, 0.7683], ["O", 0.6572, 0.3431, 0.6817], ["O", 0.3601, 0.182, 0.7191], ["O", 0.3075, 0.8386, 0.6678], ["Ge", 0.179, 0.5936, 0.9406], ["O", 0.6809, 0.8345, 0.6295], ["N", 0.8574, 0.989, 0.6818], ["O", 0.2482, 0.8656, 0.7589], ["O", 0.8874, 0.4908, 0.778], ["Ge", 0.67, 0.6745, 0.836], ["O", 0.5324, 0.6594, 0.8663], ["O", 0.4702, 0.6855, 0.6722], ["O", 0.4053, 0.3564, 0.6686], ["O", 0.8917, 0.3275, 0.6689], ["Ge", 0.9223, 0.6195, 0.8475], ["O", 0.8066, 0.1385, 0.8291], ["O", 0.4907, 0.532, 0.9608], ["O", 0.3344, 0.2514, 0.8161], ["Ge", 0.2671, 0.2466, 0.646], ["O", 0.9208, 0.5845, 0.6765], ["O", 0.3775, 0.6165, 0.8174], ["N", 0.6187, 0.6744, 0.7519], ["O", 0.2394, 0.1737, 0.9111], ["Ge", 0.1288, 0.925, 0.7578], ["O", 0.855, 0.1442, 0.6235], ["O", 0.0057, 0.8598, 0.9095], ["O", 0.2011, 0.101, 0.7665], ["O", 0.6392, 0.8349, 0.9632], ["Ge", 0.7162, 0.2403, 0.6569], ["Ge", 0.0071, 0.4983, 0.6594], ["Ge", 0.3238, 0.693, 0.6587], ["Ge", 0.9298, 0.1287, 0.747], ["O", 0.5101, 0.8454, 0.7741], ["O", 0.757, 0.6695, 0.7999], ["O", 0.96, 0.245, 0.7738], ["Ge", 0.4146, 0.3411, 0.8471], ["O", 0.1693, 0.5859, 0.7728], ["O", 0.3551, 0.6853, 0.6237], ["Ge", 0.3506, 0.9862, 0.6456], ["Ge", 0.2783, 0.0748, 0.8843], ["O", 0.5713, 0.444, 0.7136], ["O", 0.8451, 0.7041, 0.9608], ["O", 0.8141, 0.1556, 0.7265], ["O", 0.5979, 0.8899, 0.7165], ["O", 0.435, 0.2287, 0.8698], ["O", 0.3297, 0.6614, 0.9636], ["O", 0.3421, 0.1592, 0.9615], ["Ge", 0.5254, 0.7705, 0.743], ["Ge", 0.7952, 0.7828, 0.7678], ["O", 0.1922, 0.7254, 0.9195], ["N", 0.0691, 0.6759, 0.822], ["Ge", 0.5889, 0.7958, 0.8924], ["Ge", 0.5786, 0.6609, 0.6489], ["Ge", 0.419, 0.0801, 0.9413], ["O", 0.6242, 0.9469, 0.8741], ["O", 0.1723, 0.8741, 0.6255], ["Ge", 0.7897, 0.0079, 0.647], ["O", 0.8338, 0.6491, 0.7181], ["N", 0.6698, 0.0604, 0.6668], ["Ge", 0.4848, 0.7962, 0.8091], ["O", 0.8299, 0.9526, 0.7605], ["O", 0.1407, 0.8248, 0.9623], ["Ge", 0.5406, 0.4841, 0.7481], ["O", 0.9929, 0.601, 0.8786], ["O", 0.1575, 0.0843, 0.86], ["N", 0.2199, 0.8854, 0.8653], ["O", 0.4399, 0.1141, 0.6716], ["Ge", 0.7334, 0.0322, 0.7001], ["O", 0.5597, 0.491, 0.8319], ["O", 0.1929, 0.3236, 0.6268], ["O", 0.1666, 0.1184, 0.6708], ["Ge", 0.9905, 0.3064, 0.9336], ["Ge", 0.04, 0.5355, 0.7981], ["Ge", 0.8778, 0.8429, 0.885], ["Ge", 0.0003, 0.8385, 0.6372], ["Ge", 0.4988, 0.6854, 0.9505], ["O", 0.3256, 0.1502, 0.6254], ["Ge", 0.7353, 0.2822, 0.9405], ["O", 0.5794, 0.1829, 0.9234], ["O", 0.1024, 0.6712, 0.7179], ["O", 0.1525, 0.4503, 0.9207], ["Ge", 0.251, 0.2227, 0.7386], ["Ge", 0.7527, 0.5006, 0.7953], ["O", 0.6097, 0.4152, 0.7727], ["Ge", 0.1235, 0.1546, 0.9366], ["O", 0.6976, 0.6433, 0.6701], ["O", 0.8693, 0.6834, 0.6242], ["O", 0.8888, 0.9846, 0.8657], ["O", 0.3009, 0.4001, 0.8601], ["Ge", 0.2244, 0.8485, 0.8287], ["O", 0.7039, 0.3804, 0.9641], ["O", 0.9837, 0.1567, 0.9191], ["O", 0.3523, 0.6808, 0.7309], ["Ge", 0.7513, 0.9823, 0.8472], ["O", 0.3568, 0.3956, 0.7506], ["Ge", 0.7311, 0.5331, 0.6906]]}, "structure_after_r2scan": {"lattice_angstrom": [[9.567, 5.524, 0.0], [-9.567, 5.524, 0.0], [0.0, 0.0, 47.775]], "sites_fractional": [["Ga", 0.9999, 0.4996, 0.5879], ["Ga", 0.1688, 0.8347, 0.5856], ["Ga", 0.9976, 0.9978, 0.5864], ["Ga", 0.1694, 0.3311, 0.5888], ["Ga", 0.3316, 0.6645, 0.5866], ["Ga", 0.3327, 0.1637, 0.5865], ["Ga", 0.5011, 0.5015, 0.5867], ["Ga", 0.6664, 0.83, 0.5873], ["Ga", 0.4977, 0.9971, 0.5858], ["Ga", 0.668, 0.3258, 0.5891], ["Ga", 0.835, 0.6635, 0.5863], ["Ga", 0.8339, 0.1618, 0.5861], ["N", 0.1665, 0.6672, 0.5736], ["N", 0.3329, 0.9997, 0.5725], ["N", 0.1652, 0.164, 0.5739], ["N", 0.3323, 0.4974, 0.5737], ["N", 0.5019, 0.8312, 0.5738], ["N", 0.5026, 0.3322, 0.5752], ["N", 0.6694, 0.6671, 0.5737], ["N", 0.8311, 0.994, 0.5731], ["N", 0.6672, 0.1625, 0.5735], ["N", 0.8309, 0.4943, 0.5743], ["N", 0.0016, 0.8328, 0.5731], ["N", 0.0024, 0.3326, 0.5751], ["Ga", 0.1666, 0.6667, 0.5329], ["Ga", 0.3331, 0.0001, 0.5323], ["Ga", 0.1664, 0.1667, 0.5331], ["Ga", 0.3328, 0.4993, 0.5331], ["Ga", 0.5006, 0.8331, 0.533], ["Ga", 0.5011, 0.3334, 0.5337], ["Ga", 0.6672, 0.6672, 0.5329], ["Ga", 0.8327, 0.9988, 0.5326], ["Ga", 0.6668, 0.1666, 0.533], ["Ga", 0.8328, 0.4987, 0.5334], ["Ga", 0.0003, 0.8335, 0.5326], ["Ga", 0.0011, 0.3338, 0.5336], ["N", 0.0, 0.5, 0.5195], ["N", 0.1667, 0.8333, 0.5195], ["N", 0.0, 0.0, 0.5195], ["N", 0.1667, 0.3333, 0.5195], ["N", 0.3333, 0.6667, 0.5195], ["N", 0.3333, 0.1667, 0.5195], ["N", 0.5, 0.5, 0.5195], ["N", 0.6667, 0.8333, 0.5195], ["N", 0.5, 0.0, 0.5195], ["N", 0.6667, 0.3333, 0.5195], ["N", 0.8333, 0.6667, 0.5195], ["N", 0.8333, 0.1667, 0.5195], ["Ga", 0.0, 0.5, 0.4786], ["Ga", 0.1667, 0.8333, 0.4786], ["Ga", 0.0, 0.0, 0.4786], ["Ga", 0.1667, 0.3333, 0.4786], ["Ga", 0.3333, 0.6667, 0.4786], ["Ga", 0.3333, 0.1667, 0.4786], ["Ga", 0.5, 0.5, 0.4786], ["Ga", 0.6667, 0.8333, 0.4786], ["Ga", 0.5, 0.0, 0.4786], ["Ga", 0.6667, 0.3333, 0.4786], ["Ga", 0.8333, 0.6667, 0.4786], ["Ga", 0.8333, 0.1667, 0.4786], ["N", 0.1667, 0.6667, 0.4652], ["N", 0.3333, 1.0, 0.4652], ["N", 0.1667, 0.1667, 0.4652], ["N", 0.3333, 0.5, 0.4652], ["N", 0.5, 0.8333, 0.4652], ["N", 0.5, 0.3333, 0.4652], ["N", 0.6667, 0.6667, 0.4652], ["N", 0.8333, 1.0, 0.4652], ["N", 0.6667, 0.1667, 0.4652], ["N", 0.8333, 0.5, 0.4652], ["N", 0.0, 0.8333, 0.4652], ["N", 1.0, 0.3333, 0.4652], ["Ga", 0.1667, 0.6667, 0.4242], ["Ga", 0.3333, 1.0, 0.4242], ["Ga", 0.1667, 0.1667, 0.4242], ["Ga", 0.3333, 0.5, 0.4242], ["Ga", 0.5, 0.8333, 0.4242], ["Ga", 0.5, 0.3333, 0.4242], ["Ga", 0.6667, 0.6667, 0.4242], ["Ga", 0.8333, 1.0, 0.4242], ["Ga", 0.6667, 0.1667, 0.4242], ["Ga", 0.8333, 0.5, 0.4242], ["Ga", 0.0, 0.8333, 0.4242], ["Ga", 1.0, 0.3333, 0.4242], ["N", 0.0, 0.5, 0.4108], ["N", 0.1667, 0.8333, 0.4108], ["N", 0.0, 0.0, 0.4108], ["N", 0.1667, 0.3333, 0.4108], ["N", 0.3333, 0.6667, 0.4108], ["N", 0.3333, 0.1667, 0.4108], ["N", 0.5, 0.5, 0.4108], ["N", 0.6667, 0.8333, 0.4108], ["N", 0.5, 0.0, 0.4108], ["N", 0.6667, 0.3333, 0.4108], ["N", 0.8333, 0.6667, 0.4108], ["N", 0.8333, 0.1667, 0.4108], ["Ga", 0.0, 0.5, 0.3698], ["Ga", 0.1667, 0.8333, 0.3698], ["Ga", 0.0, 0.0, 0.3698], ["Ga", 0.1667, 0.3333, 0.3698], ["Ga", 0.3333, 0.6667, 0.3698], ["Ga", 0.3333, 0.1667, 0.3698], ["Ga", 0.5, 0.5, 0.3698], ["Ga", 0.6667, 0.8333, 0.3698], ["Ga", 0.5, 0.0, 0.3698], ["Ga", 0.6667, 0.3333, 0.3698], ["Ga", 0.8333, 0.6667, 0.3698], ["Ga", 0.8333, 0.1667, 0.3698], ["N", 0.1667, 0.6667, 0.3564], ["N", 0.3333, 1.0, 0.3564], ["N", 0.1667, 0.1667, 0.3564], ["N", 0.3333, 0.5, 0.3564], ["N", 0.5, 0.8333, 0.3564], ["N", 0.5, 0.3333, 0.3564], ["N", 0.6667, 0.6667, 0.3564], ["N", 0.8333, 1.0, 0.3564], ["N", 0.6667, 0.1667, 0.3564], ["N", 0.8333, 0.5, 0.3564], ["N", 0.0, 0.8333, 0.3564], ["N", 1.0, 0.3333, 0.3564], ["H", 0.3333, 1.0, 0.3351], ["H", 0.1667, 0.1667, 0.3351], ["H", 0.3333, 0.5, 0.3351], ["H", 0.5, 0.8333, 0.3351], ["H", 0.6667, 0.6667, 0.3351], ["H", 0.6667, 0.1667, 0.3351], ["H", 0.8333, 0.5, 0.3351], ["H", 0.0, 0.8333, 0.3351], ["H", 1.0, 0.3333, 0.3351], ["Ga", 0.0022, 0.5037, 0.0009], ["Ga", 0.1648, 0.8374, 0.0006], ["Ga", 0.0037, 0.004, 0.0002], ["Ga", 0.1643, 0.3298, 0.9998], ["Ga", 0.33, 0.6677, 0.0036], ["Ga", 0.3377, 0.1673, 0.9997], ["Ga", 0.4996, 0.503, 0.9988], ["Ga", 0.6666, 0.8357, 0.0006], ["Ga", 0.4951, 0.9983, 0.0002], ["Ga", 0.67, 0.34, 0.001], ["Ga", 0.8334, 0.6698, 0.9991], ["Ga", 0.8322, 0.1734, 0.9991], ["N", 0.166, 0.6715, 0.0143], ["N", 0.3311, 0.0004, 0.0144], ["N", 0.1701, 0.1676, 0.0133], ["N", 0.3296, 0.4978, 0.0134], ["N", 0.4991, 0.8346, 0.0144], ["N", 0.501, 0.3382, 0.0129], ["N", 0.6668, 0.668, 0.0133], ["N", 0.8358, 0.006, 0.0116], ["N", 0.6646, 0.1677, 0.0131], ["N", 0.8382, 0.5071, 0.0139], ["N", 0.9979, 0.837, 0.0139], ["N", 0.0004, 0.3347, 0.0135], ["Ga", 0.1661, 0.6676, 0.0549], ["Ga", 0.333, 0.0, 0.0545], ["Ga", 0.1675, 0.1667, 0.0542], ["Ga", 0.3329, 0.4987, 0.0543], ["Ga", 0.5003, 0.8343, 0.0548], ["Ga", 0.4999, 0.3342, 0.0539], ["Ga", 0.6669, 0.6664, 0.0539], ["Ga", 0.8339, 0.0012, 0.0537], ["Ga", 0.6663, 0.1666, 0.054], ["Ga", 0.8343, 0.5017, 0.0544], ["Ga", 0.9994, 0.8335, 0.0543], ["Ga", 0.0002, 0.3334, 0.0542], ["N", 0.0, 0.5, 0.0678], ["N", 0.1667, 0.8333, 0.0678], ["N", 0.0, 0.0, 0.0678], ["N", 0.1667, 0.3333, 0.0678], ["N", 0.3333, 0.6667, 0.0678], ["N", 0.3333, 0.1667, 0.0678], ["N", 0.5, 0.5, 0.0678], ["N", 0.6667, 0.8333, 0.0678], ["N", 0.5, 0.0, 0.0678], ["N", 0.6667, 0.3333, 0.0678], ["N", 0.8333, 0.6667, 0.0678], ["N", 0.8333, 0.1667, 0.0678], ["Ga", 0.0, 0.5, 0.1087], ["Ga", 0.1667, 0.8333, 0.1087], ["Ga", 0.0, 0.0, 0.1087], ["Ga", 0.1667, 0.3333, 0.1087], ["Ga", 0.3333, 0.6667, 0.1087], ["Ga", 0.3333, 0.1667, 0.1087], ["Ga", 0.5, 0.5, 0.1087], ["Ga", 0.6667, 0.8333, 0.1087], ["Ga", 0.5, 0.0, 0.1087], ["Ga", 0.6667, 0.3333, 0.1087], ["Ga", 0.8333, 0.6667, 0.1087], ["Ga", 0.8333, 0.1667, 0.1087], ["N", 0.1667, 0.6667, 0.1221], ["N", 0.3333, 1.0, 0.1221], ["N", 0.1667, 0.1667, 0.1221], ["N", 0.3333, 0.5, 0.1221], ["N", 0.5, 0.8333, 0.1221], ["N", 0.5, 0.3333, 0.1221], ["N", 0.6667, 0.6667, 0.1221], ["N", 0.8333, 1.0, 0.1221], ["N", 0.6667, 0.1667, 0.1221], ["N", 0.8333, 0.5, 0.1221], ["N", 0.0, 0.8333, 0.1221], ["N", 1.0, 0.3333, 0.1221], ["Ga", 0.1667, 0.6667, 0.1631], ["Ga", 0.3333, 1.0, 0.1631], ["Ga", 0.1667, 0.1667, 0.1631], ["Ga", 0.3333, 0.5, 0.1631], ["Ga", 0.5, 0.8333, 0.1631], ["Ga", 0.5, 0.3333, 0.1631], ["Ga", 0.6667, 0.6667, 0.1631], ["Ga", 0.8333, 1.0, 0.1631], ["Ga", 0.6667, 0.1667, 0.1631], ["Ga", 0.8333, 0.5, 0.1631], ["Ga", 0.0, 0.8333, 0.1631], ["Ga", 1.0, 0.3333, 0.1631], ["N", 0.0, 0.5, 0.1765], ["N", 0.1667, 0.8333, 0.1765], ["N", 0.0, 0.0, 0.1765], ["N", 0.1667, 0.3333, 0.1765], ["N", 0.3333, 0.6667, 0.1765], ["N", 0.3333, 0.1667, 0.1765], ["N", 0.5, 0.5, 0.1765], ["N", 0.6667, 0.8333, 0.1765], ["N", 0.5, 0.0, 0.1765], ["N", 0.6667, 0.3333, 0.1765], ["N", 0.8333, 0.6667, 0.1765], ["N", 0.8333, 0.1667, 0.1765], ["Ga", 0.0, 0.5, 0.2175], ["Ga", 0.1667, 0.8333, 0.2175], ["Ga", 0.0, 0.0, 0.2175], ["Ga", 0.1667, 0.3333, 0.2175], ["Ga", 0.3333, 0.6667, 0.2175], ["Ga", 0.3333, 0.1667, 0.2175], ["Ga", 0.5, 0.5, 0.2175], ["Ga", 0.6667, 0.8333, 0.2175], ["Ga", 0.5, 0.0, 0.2175], ["Ga", 0.6667, 0.3333, 0.2175], ["Ga", 0.8333, 0.6667, 0.2175], ["Ga", 0.8333, 0.1667, 0.2175], ["N", 0.1667, 0.6667, 0.2309], ["N", 0.3333, 1.0, 0.2309], ["N", 0.1667, 0.1667, 0.2309], ["N", 0.3333, 0.5, 0.2309], ["N", 0.5, 0.8333, 0.2309], ["N", 0.5, 0.3333, 0.2309], ["N", 0.6667, 0.6667, 0.2309], ["N", 0.8333, 1.0, 0.2309], ["N", 0.6667, 0.1667, 0.2309], ["N", 0.8333, 0.5, 0.2309], ["N", 0.0, 0.8333, 0.2309], ["N", 1.0, 0.3333, 0.2309], ["H", 0.3333, 1.0, 0.2522], ["H", 0.1667, 0.1667, 0.2522], ["H", 0.3333, 0.5, 0.2522], ["H", 0.5, 0.8333, 0.2522], ["H", 0.6667, 0.6667, 0.2522], ["H", 0.6667, 0.1667, 0.2522], ["H", 0.8333, 0.5, 0.2522], ["H", 0.0, 0.8333, 0.2522], ["H", 1.0, 0.3333, 0.2522], ["Ge", 0.1694, 0.0944, 0.8242], ["O", 0.5152, 0.5222, 0.6244], ["Ge", 0.1704, 0.7209, 0.8839], ["O", 0.4526, 0.7102, 0.9167], ["Ge", 0.2127, 0.6963, 0.7449], ["O", 0.1252, 0.28, 0.9617], ["O", 0.0281, 0.9988, 0.9593], ["O", 0.6883, 0.3054, 0.6268], ["O", 0.0667, 0.9048, 0.7204], ["O", 0.1648, 0.5401, 0.673], ["O", 0.472, 0.9929, 0.6232], ["Ge", 0.4564, 0.2557, 0.6898], ["O", 0.0378, 0.3971, 0.8192], ["Ge", 0.0251, 0.0224, 0.6944], ["N", 0.6551, 0.8255, 0.8223], ["O", 0.0253, 0.5369, 0.6249], ["O", 0.0068, 0.8442, 0.6742], ["O", 0.7268, 0.7893, 0.907], ["Ge", 0.0002, 0.8289, 0.9466], ["O", 0.0323, 0.5027, 0.963], ["O", 0.8679, 0.3455, 0.9161], ["Ge", 0.9951, 0.7271, 0.7029], ["O", 0.7846, 0.4619, 0.8303], ["N", 0.8228, 0.7075, 0.8569], ["Ge", 0.9597, 0.22, 0.8102], ["N", 0.0688, 0.155, 0.7237], ["Ge", 0.3448, 0.5665, 0.8534], ["O", 0.4673, 0.9855, 0.9627], ["O", 0.1745, 0.951, 0.8089], ["O", 0.2711, 0.6511, 0.8694], ["O", 0.9732, 0.9726, 0.6254], ["O", 0.3203, 0.9933, 0.9121], ["O", 0.3897, 0.8755, 0.8199], ["O", 0.0265, 0.1067, 0.8123], ["O", 0.8335, 0.2129, 0.9604], ["O", 0.9534, 0.7904, 0.7691], ["O", 0.6486, 0.3326, 0.6818], ["O", 0.3512, 0.1718, 0.7192], ["O", 0.2995, 0.8267, 0.6675], ["Ge", 0.1763, 0.5927, 0.9409], ["O", 0.6749, 0.8266, 0.6297], ["N", 0.8518, 0.983, 0.6819], ["O", 0.2397, 0.8566, 0.759], ["O", 0.8822, 0.4852, 0.7787], ["Ge", 0.6642, 0.6683, 0.8362], ["O", 0.5273, 0.6535, 0.8663], ["O", 0.4628, 0.6745, 0.6722], ["O", 0.3976, 0.3485, 0.6693], ["O", 0.8851, 0.3207, 0.6687], ["Ge", 0.9173, 0.6144, 0.8478], ["O", 0.8005, 0.1317, 0.8289], ["O", 0.487, 0.528, 0.9608], ["O", 0.3267, 0.2464, 0.8163], ["Ge", 0.2614, 0.2409, 0.6461], ["O", 0.9133, 0.5767, 0.6766], ["O", 0.3708, 0.61, 0.8175], ["N", 0.6109, 0.6649, 0.7524], ["O", 0.2336, 0.1697, 0.9109], ["Ge", 0.1209, 0.9166, 0.7578], ["O", 0.843, 0.1364, 0.6236], ["O", 0.0019, 0.8563, 0.9094], ["O", 0.1944, 0.0922, 0.7666], ["O", 0.6365, 0.8317, 0.9629], ["Ge", 0.71, 0.2321, 0.6568], ["Ge", 0.0002, 0.4917, 0.6594], ["Ge", 0.3165, 0.6814, 0.6586], ["Ge", 0.9219, 0.1203, 0.7471], ["O", 0.5027, 0.8366, 0.7739], ["O", 0.7494, 0.6611, 0.8002], ["O", 0.9521, 0.2367, 0.7739], ["Ge", 0.4084, 0.3358, 0.8473], ["O", 0.1632, 0.579, 0.7728], ["O", 0.349, 0.6708, 0.6238], ["Ge", 0.3446, 0.9758, 0.646], ["Ge", 0.2725, 0.0686, 0.8844], ["O", 0.5648, 0.4336, 0.7142], ["O", 0.8451, 0.7028, 0.9609], ["O", 0.8047, 0.1457, 0.7268], ["O", 0.592, 0.8771, 0.7161], ["O", 0.428, 0.2219, 0.8696], ["O", 0.3275, 0.6603, 0.9636], ["O", 0.3419, 0.1608, 0.9614], ["Ge", 0.5181, 0.7608, 0.743], ["Ge", 0.7871, 0.7752, 0.7683], ["O", 0.1883, 0.7238, 0.9198], ["N", 0.0648, 0.6707, 0.8225], ["Ge", 0.5834, 0.7905, 0.8924], ["Ge", 0.5722, 0.6514, 0.649], ["Ge", 0.4184, 0.0816, 0.9413], ["O", 0.6162, 0.9402, 0.8738], ["O", 0.1677, 0.871, 0.6258], ["Ge", 0.7841, 1.0, 0.6471], ["O", 0.8264, 0.6398, 0.7183], ["N", 0.665, 0.0536, 0.6671], ["Ge", 0.4784, 0.7894, 0.809], ["O", 0.8202, 0.9436, 0.7602], ["O", 0.1419, 0.8285, 0.9623], ["Ge", 0.534, 0.475, 0.7487], ["O", 0.9894, 0.597, 0.8789], ["O", 0.1491, 0.0753, 0.8602], ["N", 0.2187, 0.8819, 0.8657], ["O", 0.4274, 0.102, 0.6722], ["Ge", 0.726, 0.023, 0.7003], ["O", 0.555, 0.4843, 0.8322], ["O", 0.1881, 0.319, 0.627], ["O", 0.1581, 0.1109, 0.6705], ["Ge", 0.9869, 0.3057, 0.9336], ["Ge", 0.0359, 0.5307, 0.7985], ["Ge", 0.8726, 0.8374, 0.8852], ["Ge", 0.9952, 0.8343, 0.6373], ["Ge", 0.4959, 0.6817, 0.9505], ["O", 0.3216, 0.1474, 0.6254], ["Ge", 0.732, 0.2815, 0.9403], ["O", 0.5769, 0.185, 0.9227], ["O", 0.0957, 0.6625, 0.7177], ["O", 0.1493, 0.4501, 0.9208], ["Ge", 0.2436, 0.2138, 0.7388], ["Ge", 0.7464, 0.4926, 0.796], ["O", 0.6046, 0.4067, 0.7731], ["Ge", 0.1197, 0.1539, 0.9365], ["O", 0.6898, 0.6338, 0.6707], ["O", 0.8642, 0.6801, 0.6242], ["O", 0.8817, 0.9782, 0.8658], ["O", 0.2947, 0.3949, 0.8601], ["Ge", 0.2205, 0.8438, 0.829], ["O", 0.6996, 0.3783, 0.964], ["O", 0.9803, 0.1567, 0.9188], ["O", 0.345, 0.6727, 0.7307], ["Ge", 0.7447, 0.9759, 0.8471], ["O", 0.35, 0.386, 0.751], ["Ge", 0.7231, 0.5227, 0.6911]]}, "definitions": "The barrier for holes is the channel's valence edge less the insulator's, and that for electrons is the insulator's conduction edge less the channel's. By our own rule, the glass's valence edge passes over one filled level for every 20 anions, which in oxides usually puts it 0.2 to 0.7 eV under the highest, and with nitrogen can put it further. Its conduction edge passes over up to as many empty levels that are spread over fewer than ten atoms.", "run_times": ["r²SCAN and HSE06 on the channel's crystal (4 atoms): 11 s on 16 vCPUs (Intel Xeon).", "melt, quench and vibrations of the glass with PET-MAD, 6 runs (116 atoms): 1,190 to 2,680 s each on 4 vCPUs (AMD EPYC, Intel Xeon).", "r²SCAN relaxation of the glass in the DFT code, 6 runs (116 atoms): 173 to 667 s each on 16 vCPUs (AMD EPYC).", "levels of the glass in the DFT code, once with HSE06 and twice with dielectric-dependent PBE0, 6 runs (116 atoms): 464 to 934 s each on 16 vCPUs (AMD EPYC).", "melt and quench of the insulator on the channel with PET-MAD, 10 runs (299 atoms): 878 to 6,453 s each on 16 vCPUs (AMD EPYC, Intel Xeon).", "r²SCAN relaxation of the stack in the DFT code, 10 runs (389 atoms): 375 to 1,985 s each on 16 vCPUs (AMD EPYC, Intel Xeon)."]}